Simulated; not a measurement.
{"formula": "Dy3ReO7", "space_group": "C222_1", "property": "band gap and magnetic moments under pressure", "method": {"name": "r²SCAN, from cells of slightly less and more volume with the shape and atoms relaxed, at 0 K", "program": "our DFT code", "known_error": "In our tests of r²SCAN on nine mostly stiff crystals without moments, the gap's dE/d ln V was on average 1.0 eV from the measured one and its dE/dP 7 meV per GPa, though a soft crystal's error per GPa can be many times that, and those tests say nothing of a magnet's slopes; none of those tests used our PAW files with 4f in the core."}, "notes": ["The values leave out spin–orbit coupling.", "The remaining notes are on the crystal's structure and ground state.", "Dy is calculated as trivalent, with its 4f electrons held in the core, so their moment and levels are left out. Its PAW file is pslibrary's, regenerated with an added f projector that was set by agreement with VASP.", "r²SCAN can choose the wrong magnetic order, or give one to a crystal that really has none."], "caution": "Some of these results are doubtful; see the notes after them.", "structure": {"cell": {"a": 7.481, "b": 10.454, "c": 7.38}, "sites": [["Dy", "4a", 0.0397, 0, 0], ["Dy", "8c", 0.2316, 0.2681, 0.7576], ["Re", "4a", 0.5021, 0, 0], ["O", "4b", 0, 0.1302, 0.25], ["O", "4b", 0, 0.574, 0.25], ["O", "4b", 0, 0.8635, 0.25], ["O", "8c", 0.174, 0.3703, 0.0391], ["O", "8c", 0.2034, 0.378, 0.4764]], "relaxed_in": "r²SCAN", "starting_structure": "a calculated one from the Materials Project"}, "values": {"gap_slope_with_pressure_meV_per_GPa": null, "gap_slope_with_log_volume_eV": null, "least_direct_gap_slope_with_log_volume_eV": null, "log_moment_slope_with_log_volume": 0.14, "hydrostatic_bulk_modulus_GPa": 156}, "ground_state": {"method": "r²SCAN", "program": "our DFT code", "energy_above_hull_meV_per_atom": 25, "band_gap_eV": 0.57, "magnetic_order_without_4f_moments": "antiferromagnetic"}, "notes_on_the_results": {"notes": ["With 2% less and more volume (steps of 0.02 in ln V), and the shape and atoms relaxed, in the same magnetic order, the pressure changes by +3.20 and −3.02 GPa, which is a bulk modulus of 156 GPa. Each 1% of volume changes a by 0.55%, b by 0.26% and c by 0.19%.", "The r²SCAN gap changes by −69 meV when squeezed and by +57 meV when stretched. Those make no single slope. The squeezed side alone gives a dE/d ln V of 3.45 eV and the stretched side 2.86, and neither counts as a result.", "The least direct gap changes by −73 meV when squeezed and by +60 meV when stretched. Those make no single slope. The squeezed side alone gives a dE/d ln V of 3.64 eV and the stretched side 3.02, and neither counts as a result.", "The integral of the spin density's size, which is 0.17 μB per atom, changes by −0.30% when squeezed and by +0.26% when stretched, so d ln m/d ln V is 0.14.", "The remaining notes are on the crystal's structure and ground state.", "Without a U, the gap in r²SCAN of a compound with moments on an open d shell can be several times too narrow.", "The ground state leaves out spin–orbit coupling, which is strong on Re, and can change or remove the moments, and with them the order and any gap."]}, "run_times": {"this_property": ["Our DFT code, r²SCAN relaxation in a fixed cell, 8 runs (22 atoms, 128 k-points, spin-polarised): from 54 s (2 steps) to 3.3 min (4 steps) on 16 vCPUs, summing to 14 min.", "Our DFT code, r²SCAN single point with band energies, 3 runs (22 atoms, 128 k-points, bands at 42 k-points, spin-polarised): 33 to 41 s each on 16 vCPUs (AMD EPYC), summing to 1.9 min.", "Together these used 4.3 vCPU-hours."]}}